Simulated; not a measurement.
{"formula": "InSe", "space_group": "C2/m", "property": "lattice thermal conductivity", "of": {"temperature_K": 600}, "method": {"name": "the phonons' Boltzmann equation with three-phonon, four-phonon and isotope scattering, and wave-like tunnelling between branches, on forces from r²SCAN+rVV10", "program": "The DFT code, phono3py 4.13 and FourPhonon 1.3, with our own scripts for the force constants", "known_error": "In our test of r²SCAN+rVV10 near 300 K on 14 crystals of layers or chains, and none of molecules, it was typically a factor of 1.4 from the measured value, and mostly too high."}, "notes": ["The conductivity is a mean over directions, for the perfect lattice as it is at 0 K, whether or not that survives to this temperature.", "The force constants were fitted to the forces in 192 randomly displaced supercells, with Born charges found by perturbation theory with r²SCAN.", "Across weak bonds the value is the least sure: in three layered crystals, other random supercells moved it by 11 to 24%, and the ratio of the best direction to the worst by up to 37%.", "The strongest bonds set the cubic forces' share, which says little of a loosely held atom.", "The carriers' medians are weighted by the heat that each mode carries, and that of the free path needn't be the product of the other two. These medians follow whichever modes still carry the heat, so more scattering can raise them.", "The carriers' speed along a direction is only its part that way, and the figures that name no direction are of the mean.", "Branches are counted from the lowest at each wavevector.", "The phonons' mesh has 3,570 wavevectors, and a listed mode's share of the heat is that of all its equivalent wavevectors together. The modes nearest Γ also stand for the longer waves that the mesh misses, so their shares, and those of the lowest frequencies, depend on the mesh. The four-phonon rates are sampled at random, so the lifetime and share of a mode that is scattered mostly that way can be far off.", "Tunnelling between branches is in the conductivity, and is left out of the shares of the heat and of the medians. Tunnelling isn't calculated again for any figure in grains, with one isotope or without four-phonon scattering.", "The grains' walls are taken to scatter every phonon.", "Wavevectors q are in the reciprocal axes of the conventional cell.", "The remaining notes are on the crystal's structure and ground state.", "The gap in r²SCAN+rVV10 is typically 20 to 30% too narrow, by our tests."], "caution": "The crystal's structure or ground state is in some doubt; see the notes after the results.", "structure": {"cell": {"a": 11.752, "b": 4.106, "c": 4.711, "beta": 110.35}, "sites": [["In", "4i", 0.1131, 0, 0.4644], ["Se", "4i", 0.3424, 0, 0.8506]], "relaxed_in": "r²SCAN+rVV10", "starting_structure": "a calculated one from the Materials Project"}, "values": {"conductivity_W_per_m_K": 2.4, "conductivity_by_axis_W_per_m_K": {"a": 3.6, "b": 2.6, "c": 1.2}, "principal_conductivities_W_per_m_K": [0.88, 2.6, 3.6], "isotopically_pure_conductivity_W_per_m_K": 2.4, "conductivity_in_100_nm_grains_W_per_m_K": 1.8, "lattice_thermal_diffusivity_mm2_per_s": 1.5, "isochoric_heat_capacity_MJ_per_m3_K": 1.54, "heat_carriers": {"median_free_path_nm": 19, "median_speed_km_per_s": 1.8, "median_lifetime_ps": 9.7, "percent_of_heat_capacity_that_carries_half_the_heat": 1.8}, "heat_carriers_along_the_best_direction": {"median_speed_km_per_s": 1.6, "median_lifetime_ps": 9.9, "percent_of_heat_capacity_that_carries_half_the_heat": 1.2}, "heat_carriers_along_the_worst_direction": {"median_speed_km_per_s": 1.0, "median_lifetime_ps": 9.6, "percent_of_heat_capacity_that_carries_half_the_heat": 0.85}, "frequency_below_which_heat_is_carried_cm-1": {"50%": 37, "90%": 85}, "percent_of_heat_by_frequency_cm-1": {"0 to 20": 18, "20 to 40": 37, "40 to 60": 18, "60 to 80": 15, "80 to 100": 6, "100 to 120": 0, "120 to 140": 2, "over 140": 3}, "percent_of_heat_by_branch": {"1": 22, "2": 25, "3": 27, "4": 12, "5": 8, "6": 3, "7 to 12": 3}, "modes_that_carry_the_most_heat": [{"branch": 3, "at": "q = (1/7, 1/17, 0)", "equivalent_wavevectors": 4, "frequency_cm-1": 22, "speed_km_per_s": 3.7, "lifetime_ps": 51, "percent_of_heat": 2.2}, {"branch": 3, "at": "q = (1/7, 0, −1/15)", "equivalent_wavevectors": 2, "frequency_cm-1": 20, "speed_km_per_s": 4.1, "lifetime_ps": 63, "percent_of_heat": 2.0}, {"branch": 3, "at": "q = (1/7, 0, 0)", "equivalent_wavevectors": 2, "frequency_cm-1": 19, "speed_km_per_s": 4.2, "lifetime_ps": 51, "percent_of_heat": 1.5}, {"branch": 3, "at": "q = (1/7, 1/17, −1/15)", "equivalent_wavevectors": 4, "frequency_cm-1": 27, "speed_km_per_s": 3.7, "lifetime_ps": 32, "percent_of_heat": 1.4}, {"branch": 3, "at": "q = (0, 1/17, 0)", "equivalent_wavevectors": 2, "frequency_cm-1": 17, "speed_km_per_s": 3.5, "lifetime_ps": 54, "percent_of_heat": 1.3}, {"branch": 2, "at": "q = (1/7, 1/17, −1/15)", "equivalent_wavevectors": 4, "frequency_cm-1": 14, "speed_km_per_s": 2.2, "lifetime_ps": 75, "percent_of_heat": 1.2}, {"branch": 3, "at": "q = (0, 1/17, 1/15)", "equivalent_wavevectors": 4, "frequency_cm-1": 21, "speed_km_per_s": 3.5, "lifetime_ps": 28, "percent_of_heat": 1.1}, {"branch": 2, "at": "q = (0, 1/17, 0)", "equivalent_wavevectors": 2, "frequency_cm-1": 10, "speed_km_per_s": 2.1, "lifetime_ps": 110, "percent_of_heat": 1.0}], "heat_capacity_weighted_anharmonic_linewidth_percent_of_frequency": 3.6, "cubic_forces_at_classical_thermal_displacements_percent_of_harmonic": 26, "four_phonon_percent_of_heat_carrying_phonons_scattering": 18, "tunnelling_percent_of_conductivity": 4}, "ground_state": {"method": "r²SCAN+rVV10", "program": "dft", "energy_above_hull_meV_per_atom": 14, "magnetic_order": "none"}, "notes_on_the_results": {"notes": ["The direction of the lowest principal value lies along the normal to a and b.", "The conductivity would be 26% higher without four-phonon scattering, and 5% lower in the relaxation-time approximation.", "Our own correction for the longest sound waves, which phono3py's mesh samples poorly, gives 8% of the conductivity.", "A separate calculation of its harmonic spectrum, by frozen waves, found no imaginary mode at its own wavevectors.", "The remaining notes are on the crystal's structure and ground state.", "The crystal lies 14 meV per atom above another structure of this formula, one from the Materials Project in space group R3m."]}, "run_times": {"this_property": ["Drawing of randomly displaced supercells: 1 s on 4 vCPUs (AMD EPYC).", "r²SCAN+rVV10 single point, 68 runs: from 7 s (24 atoms, 16 k-points) to 25 s (32 atoms, 12 k-points) on 16 vCPUs, summing to 12 min.", "r²SCAN+rVV10 single point, 128 runs: from 10 s (16 atoms, 12 k-points) to 29 s (24 atoms, 12 k-points) on 4 vCPUs (AMD EPYC), summing to 39 min.", "r²SCAN DFPT permittivity and Born charges with their ground state (4 atoms, 147 k-points, 784-point k-mesh for the density and further k-points of its own for the field's response): 30 s on 16 vCPUs (AMD EPYC).", "phono3py and FourPhonon, phonon Boltzmann transport with three-phonon scattering and randomly sampled four-phonon processes, after a fit of force constants to given forces (4 atoms, 3,570 three-phonon q-points): 9.9 min on 16 vCPUs (AMD EPYC).", "Together these used 8.7 vCPU-hours."]}}